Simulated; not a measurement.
{"subject": "Segregation of Si to the coincidence interface of Cu(111) with N-terminated WC-type TaN(0001)", "series": ["Guests at the coincidence interface of Cu(111) with N-terminated WC-type TaN(0001), in which the guest changes", "Si at the interfaces of Cu (fcc), in which the other material or the faces that meet changes"], "method": "Plane-wave PAW r²SCAN, at a cutoff of 510 eV, with no spin–orbit coupling, zero-point energy or entropy. The periodic cell has 147 sites and one guest for every 0.66 nm² of the interface, 8.8 Å from its images. Its size is fixed, and its second interface, whose atoms are held, is 14.0 Å away across the Cu. The learned potential PET-MAD proposed forms at the interface from 50 starts. r²SCAN relaxed 5 of those forms, mostly the likeliest to be lowest. The perfect crystal, in a cell of 108 sites, was searched likewise. The starts had the guest both on sites and in holes, and an atom that it replaces goes to the perfect crystal. A guest beside a vacancy wasn't tried, and a large one may lie lower there. Nor was it tried on the sites of the TaN or inside that, where it may lie lower. Relaxations ran to 0.015 eV/Å, looser than the program's default, on 6 k-points with a Gaussian smearing of 0.25 eV. Each energy is a single point on 35 k-points, at a smearing of 0.15 eV, with a search for lower electronic states, extrapolated to no smearing. In those the program solves a few k-points and interpolates to the rest, which isn't its default, and the search's trials take a coarser mesh. The other cells' meshes are about as dense. The other methods are such single points on r²SCAN's lowest structures, scaled to their own volume of Cu: PBEsol (480 eV, lengths × 0.9964) and RPBE (480 eV, lengths × 1.0269). Neighbours are an element's atoms up to 1.25 times as far as its nearest. A segregation energy is a form's energy less that of the guest's lowest form in the perfect crystal, so a negative one means that the interface binds it. Whether the guest would dissolve or precipitate isn't tested.", "known_errors": "In our tests on 6 cases at interfaces, twice the area moved the lowest segregation energy by 0.04 eV on average (8% of the mean size, and at most 0.11 eV), and the change in the work of separation by 0.07 eV on average (8% of the mean size, and at most 0.18 eV). Harder searches on other potentials found a form over 0.05 eV lower, in the bulk or at the interface, in none of 20 random cases, and on the faces in 4 of 20. None of those tests had a compound wire or SiO2. ", "lab_check": "Too few measurements could be compared to pass or fail our segregation energies at interfaces. Against the only one, a loosely measured enthalpy at Al's interface with Al₂O₃, r²SCAN bound the guest too weakly, by 57% of the measured size.", "clean_interface": {"method": "r²SCAN", "surface_cells_of_wire_and_partner": [4, 3], "angle_between_their_shortest_lattice_vectors_deg": 30.0, "wire_strain_percent": 0, "partner_principal_strains_percent": [-0.6, -0.6], "wire_thickness_A": 14.0, "partner_thickness_A": 9.9, "wire_atoms_in_a_full_layer": 12, "wire_atoms_added_at_the_interface": 0, "wires_outer_layers": [{"atoms": 12, "spacing_from_the_partners_first_layer_A": 1.65}], "pairs_across_the_interface": {"Cu-N": {"shortest_A": 1.88, "within_2.44_A": {"pairs_per_nm2": 31.6, "mean_A": 2.1}}, "Cu-Ta": {"shortest_A": 2.92, "within_3.62_A": {"pairs_per_nm2": 40.6, "mean_A": 3.34}}}, "work_of_parting_one_layer_within_the_wire_J_m2": 3.32, "found_by": "learned potentials' searches over translations and the number of the wire's atoms, with the lowest forms relaxed in r²SCAN. The orientation and termination were chosen, and the interface was kept sharp."}, "in_the_perfect_crystal": [{"form": "in place of Cu", "r²SCAN": {"site_without_the_guest": {"neighbours": "12 Cu at a mean 2.53 Å", "Voronoi_volume_A3": 11.4}, "guest_to_neighbours_A": {"Cu": [2.52, 2.52, 2.52, 2.52, 2.52, 2.52, 2.52, 2.52, 2.52, 2.52, 2.52, 2.52]}, "guest_Voronoi_volume_A3": 11.3, "largest_move_of_the_host_A": 0.02, "guest_Bader_charge_e": 0.1}}], "at_the_interface": [{"form": "in place of Cu, 1.0 Å from the plane (the tightest site)", "such_places_per_nm2": 4.52, "r²SCAN": {"site_without_the_guest": {"neighbours": "1 N at a mean 1.88 Å and 9 Cu at a mean 2.50 Å", "Voronoi_volume_A3": 10.5}, "guest_to_neighbours_A": {"N": [1.75]}, "guest_Voronoi_volume_A3": 10.1, "largest_move_of_the_host_A": 0.08, "guest_Bader_charge_e": 0.92, "segregation_energy_eV": -0.5}}, {"form": "in place of Cu, 0.8 Å from the plane", "such_places_per_nm2": 13.55, "r²SCAN": {"site_without_the_guest": {"neighbours": "2 N at a mean 2.13 Å, 9 Cu at a mean 2.54 Å and 3 Ta at a mean 3.39 Å", "Voronoi_volume_A3": 10.9}, "guest_to_neighbours_A": {"N": [1.84, 1.84], "Cu": [2.42, 2.52, 2.61, 2.61, 2.61, 2.62, 2.66, 2.71, 2.78]}, "guest_Voronoi_volume_A3": 10.2, "largest_move_of_the_host_A": 0.14, "guest_Bader_charge_e": 1.51, "segregation_energy_eV": 0.0}}, {"form": "in place of Cu, 2.9 Å from the plane", "such_places_per_nm2": 13.55, "r²SCAN": {"site_without_the_guest": {"neighbours": "12 Cu at a mean 2.53 Å", "Voronoi_volume_A3": 11.4}, "guest_to_neighbours_A": {"Cu": [2.38, 2.49, 2.49, 2.49, 2.5, 2.51, 2.51, 2.54, 2.55, 2.56, 2.56, 2.59]}, "guest_Voronoi_volume_A3": 11.2, "largest_move_of_the_host_A": 0.04, "guest_Bader_charge_e": 0.14, "segregation_energy_eV": 0.0}}, {"form": "in place of Cu, 2.8 Å from the plane (the roomiest site)", "such_places_per_nm2": 4.52, "r²SCAN": {"site_without_the_guest": {"neighbours": "12 Cu at a mean 2.54 Å", "Voronoi_volume_A3": 11.5}, "guest_to_neighbours_A": {"Cu": [2.49, 2.49, 2.5, 2.5, 2.5, 2.5, 2.54, 2.54, 2.54, 2.56, 2.56, 2.57]}, "guest_Voronoi_volume_A3": 11.4, "largest_move_of_the_host_A": 0.02, "guest_Bader_charge_e": 0.12, "segregation_energy_eV": 0.11}}], "lowest_form": {"segregation_energy_eV": {"r²SCAN": -0.5, "PBEsol": -0.52, "RPBE": -0.48}, "agreement": "The methods agree on the sign. In r²SCAN, PBEsol and RPBE the interface binds the guest. They span 0.04 eV, or 8% of the largest."}, "cohesion": {"method": "The cell is parted between its two materials by 13 Å of vacuum, with a dipole correction, and relaxed. The change in the work of separation is the guest's energy on the faces less that in its lowest form at the interface (Rice and Wang's measure), so a positive one strengthens it and a negative one embrittles it. This is ideal brittle parting, with no plasticity, and it matters only as far as the guest gathers there. r²SCAN relaxed 2 of the potential's forms on the faces. The two materials stay joined at the cell's second interface.", "lab_check": "This sort missed its lab check, of the sign of a guest's effect on adhesion. With the guest in the lowest form that counted on either face, r²SCAN (in some cases r²SCAN+rVV10) had the right sign in 12 of 13 cases where it lowers a measured adhesion, and in 6 of 11 where it raises one (3 of 11 before we found values on oxides' faces unsound, and stopped counting them). With the guest kept on the wire's face those were 9 of 13 and 9 of 11. Most of the measurements are loose, and a bare face can be far more reactive than a real one.", "doubts": ["Some of these results are doubtful; see the notes after them."], "with_the_guest_on_the_face_of_the_wire": {"form": "in place of Cu, in the outermost plane of the face of Cu", "r²SCAN": {"site_without_the_guest": {"neighbours": "9 Cu at a mean 2.52 Å"}, "guest_to_neighbours_A": {"Cu": [2.5, 2.5, 2.5, 2.5, 2.5, 2.5, 2.53, 2.53, 2.53]}, "largest_move_of_the_host_A": 0.04, "guest_Bader_charge_e": 0.0, "change_in_work_function_eV": -0.01, "segregation_energy_eV": -0.44}, "change_in_work_of_separation_eV_per_guest": {"r²SCAN": 0.05, "PBEsol": 0.13, "RPBE": 0.18}, "at_this_coverage": {"r²SCAN": {"J_m2": 0.01, "percent_of_the_clean_work": 0.5}}, "agreement": "In PBEsol and RPBE it raises the work of this parting, which isn't the easiest. In r²SCAN the value is within 0.05 eV of zero. They span 0.13 eV, or 72% of the largest."}, "with_the_guest_on_the_face_of_the_other_material": {"form": "added, 1.1 Å beyond the outermost plane of the face of TaN", "r²SCAN": {"guest_to_neighbours_A": {"N": [1.8, 1.8, 1.8]}, "largest_move_of_the_host_A": 0.21, "guest_Bader_charge_e": 2.18, "change_in_work_function_eV": -0.6, "segregation_energy_eV": -1.33}, "change_in_work_of_separation_eV_per_guest": {"r²SCAN": -0.83, "PBEsol": -0.76, "RPBE": -0.4}, "at_this_coverage": {"r²SCAN": {"J_m2": -0.2, "percent_of_the_clean_work": -8.4}}, "agreement": "The methods agree on the sign. In r²SCAN, PBEsol and RPBE it lowers the work of separation of the interface. They span 0.43 eV, or 52% of the largest."}, "notes_on_the_results": {"doubts": ["So its faces are metastable, and the value of a guest that disturbs them is unsure by up to about 1.1 eV."]}}, "structure": {"about": "The lowest form at the interface, relaxed in r²SCAN, in Å, from the guest outwards. The interface is normal to z.", "cell": [[7.585, 4.379, 0.0], [-7.585, 4.379, 0.0], [0.0, 0.0, 23.935]], "atoms": "Si 0.00 0.00 0.00; N 0.00 0.00 1.75; Cu 0.02 -1.47 -1.92; Cu -1.29 0.72 -1.92; Cu 1.26 0.76 -1.92; Cu -1.21 2.13 0.14; Cu -1.24 -2.12 0.14; Cu 2.45 -0.02 0.14; Cu 1.29 -2.23 0.14; Cu 1.29 2.24 0.14; Cu -2.58 0.00 0.14; N 2.53 -1.46 1.72; N 2.53 1.46 1.71; N 0.00 2.92 1.72; N 0.00 -2.92 1.71; N -2.53 -1.46 1.72; N -2.54 1.46 1.71; Ta 1.70 0.00 2.98; Ta -0.85 1.47 2.98; Ta -0.85 -1.47 2.98; Cu 2.55 -1.47 -1.92; Cu -2.55 -1.47 -1.92; Cu 0.00 2.95 -1.92; Cu -1.26 -0.73 -3.99; Cu 1.26 -0.73 -3.99; Cu -0.01 1.46 -3.99; Cu -1.27 -3.62 -1.98; Cu 3.77 0.72 -1.98; Cu -2.51 2.91 -1.98; Cu 1.25 -3.66 -1.98; Cu -3.79 0.75 -1.98; Cu 3.81 2.14 0.15; Cu 3.83 -2.15 0.15; N 0.00 0.00 4.45; Ta 1.68 2.91 2.97; Ta -3.36 0.00 2.97; Ta 1.68 -2.91 2.97; Cu 2.52 1.46 -4.03; Cu 0.00 -2.91 -4.03; Cu -2.52 1.46 -4.03; Cu 5.06 0.00 -0.05; Cu -5.06 0.00 -0.05; N 2.53 1.46 4.46; N 0.00 2.92 4.46; N -2.53 1.46 4.46; N 2.53 -1.46 4.46; N 0.00 -2.92 4.46; N -2.53 -1.46 4.46; Ta 4.21 1.46 2.97; Ta 4.21 -1.46 2.97; N 5.05 0.00 1.83; N -5.06 0.00 1.82; Cu 2.52 -2.91 -4.03; Cu 1.26 3.64 -4.03; Cu -3.79 -0.73 -4.03; Cu 3.79 -0.74 -4.03; Cu -5.04 -1.47 -1.98; Cu 0.00 0.00 -6.08; Ta 1.68 0.00 5.88; Ta -0.84 1.46 5.88; Ta -0.84 -1.46 5.88; Cu 2.52 0.00 -6.08; Cu -1.27 -2.18 -6.08; Cu 1.26 2.19 -6.08; Cu -1.26 2.19 -6.08; Cu 1.26 -2.18 -6.08; Cu -2.52 0.00 -6.08; Cu 5.05 1.46 -4.03; N -5.06 0.00 4.46; N 5.06 0.00 4.47; Ta 1.68 2.92 5.88; Ta 1.68 -2.92 5.88; Ta -3.37 0.00 5.88; N 0.00 0.00 7.30; Ta 6.74 0.00 2.97; Ta 4.21 1.46 5.88; Ta 4.21 -1.46 5.88; Cu 3.78 2.19 -6.09; Cu 0.00 -4.37 -6.09; Cu -3.79 2.19 -6.09; Cu 7.53 0.01 0.15; Cu 6.33 -0.73 -4.03; N 2.53 1.46 7.30; N 0.00 2.92 7.30; N -2.53 1.46 7.30; N 0.00 -2.92 7.30; N 2.53 -1.46 7.30; N -2.53 -1.46 7.30; Cu 5.05 0.00 -6.09; Cu -5.06 0.00 -6.09; Cu -1.27 0.73 -8.15; Cu 1.27 0.73 -8.15; Cu -0.01 -1.47 -8.15; Cu 2.52 -1.46 -8.13; Cu -0.01 2.92 -8.13; Cu -2.53 -1.46 -8.13; N 5.05 0.00 7.30; N -5.06 0.00 7.30; Ta 6.74 0.00 5.88; Ta 1.69 0.00 8.79; Ta -0.85 1.46 8.79; Ta -0.85 -1.47 8.79; Cu 2.52 2.91 -8.15; Cu 3.78 0.73 -8.15; Cu 1.26 -3.64 -8.15; Cu -2.53 2.91 -8.15; Cu -3.79 0.73 -8.15; Cu -1.26 -3.65 -8.15; Ta 1.68 2.91 8.79; Ta 1.68 -2.92 8.79; Ta -3.37 0.00 8.79; Ta 4.21 1.46 8.79; Ta 4.21 -1.47 8.79; N 0.00 0.00 9.94; Cu 1.27 -0.75 -10.20; Cu 0.01 1.47 -10.20; Cu -1.29 -0.73 -10.20; N 2.53 1.46 10.05; N -2.53 1.46 10.05; N 0.00 -2.92 10.05; N 0.00 2.92 10.06; N 2.53 -1.46 10.06; N -2.53 -1.46 10.06; Cu 2.52 1.46 -10.27; Cu -2.53 1.46 -10.26; Cu 0.00 -2.92 -10.26; Cu 3.77 -0.73 -10.20; Cu -1.26 3.63 -10.20; Cu -2.52 -2.91 -10.20; Cu 1.24 3.65 -10.20; Cu 2.54 -2.91 -10.20; Cu -3.79 -0.75 -10.20; Ta 6.74 0.00 8.79; N 5.05 0.00 9.94; N -5.06 0.00 9.94; Cu 0.00 0.00 11.82; Cu 2.47 0.00 11.61; Cu -1.24 2.14 11.61; Cu -1.24 -2.15 11.61; Cu 1.29 2.23 11.61; Cu 1.29 -2.24 11.61; Cu -2.59 0.00 11.61; Cu 3.82 2.14 11.61; Cu 3.82 -2.15 11.61; Cu 5.05 0.00 11.82; Cu -5.06 0.00 11.82; Cu 7.53 0.00 11.61"}, "run_times": ["relaxations with the learned potential PET-MAD, which propose the guest's sites, 3 runs (108 to 147 atoms): 118 to 279 s each on 16 vCPUs (AMD EPYC, Intel Xeon).", "r²SCAN relaxation, 12 runs (108 to 148 atoms): 95 to 2,475 s each on 8 vCPUs (AMD EPYC, Intel Xeon).", "r²SCAN single point, with a search for lower electronic states, in the DFT code, 2 runs (108 to 147 atoms): 36 to 69 s each on one H200.", "r²SCAN single point, with a search for lower electronic states, in the DFT code, 7 runs (108 to 148 atoms): 763 to 4,692 s each on 16 vCPUs (AMD EPYC, Intel Xeon).", "PBEsol stresses of the perfect crystal, for its lattice, in the DFT code (1 atoms): 4 s on 16 vCPUs (AMD EPYC).", "PBEsol single point, with a search for lower electronic states, in the DFT code, 4 runs (108 to 147 atoms): 22 to 58 s each on one H200.", "RPBE stresses of the perfect crystal, for its lattice, in the DFT code (1 atoms): 5 s on 16 vCPUs (AMD EPYC).", "RPBE single point, with a search for lower electronic states, in the DFT code, 3 runs (108 to 147 atoms): 25 to 98 s each on one H200.", "RPBE single point, with a search for lower electronic states, in the DFT code (108 atoms): 30 s on one H100.", "PBEsol single point, with a search for lower electronic states, in the DFT code, 3 runs (147 to 148 atoms): 564 to 3,700 s each on 16 vCPUs (AMD EPYC, Intel Xeon).", "RPBE single point, with a search for lower electronic states, in the DFT code, 3 runs (147 to 148 atoms): 962 to 1,325 s each on 16 vCPUs (AMD EPYC, Intel Xeon).", "r²SCAN relaxation, in which at least one calculation stopped for want of memory: 234 s on 8 vCPUs (AMD EPYC).", "r²SCAN relaxation (147 atoms): 21 s on one H200.", "r²SCAN relaxation, 3 runs (147 to 148 atoms): 639 to 1,110 s each on 16 vCPUs (AMD EPYC, Intel Xeon).", "r²SCAN single point, with a search for lower electronic states, in the DFT code (147 atoms): 184 s on one H100."]}